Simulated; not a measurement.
{"reaction": "SiMe3(OMe) + NH3 → SiMe2(NH2)(OMe) + CH4", "what": "Exchange of Me in methoxytrimethylsilane with NH3, in the gas", "ligands": {"Me": "methyl", "OMe": "methoxo", "NH2": "amido"}, "about": "Each species is calculated as one uncharged molecule in vacuum, in its lowest form found, whatever its form in a real solid, liquid or vapour. Molecules are chosen to fill series, and some have never been made.", "series": ["Exchange of Me in SiMe3Z with NH3, in the gas", "Exchange of Me in SiMe3(OMe) with a co-reactant, in the gas"], "method": {"program": "The DFT code, in Gaussian basis sets, with all electrons and scalar relativity (X2C).", "structures": "Shapes, conformers and spins were searched with the learned potential OrbMol-v2. The lowest few of each spin were then relaxed in PBE0-D3(BJ), which also gave the harmonic vibrations. That used x2c-TZVPPall on C and H, and the energies' basis on other atoms.", "energies": "Single points on those structures, each with a search for lower electronic states, in x2c-TZVPPall (quadruple zeta from K on) with added diffuse functions, and with no counterpoise correction. Open shells are unrestricted, and so is a singlet where that lowers it. Each species has the spin that is lowest in ωB97M-V, which is the main method. ωB97M(2) is a double hybrid.", "CCSD(T)": "On restricted Hartree–Fock orbitals, in x2c-TZVPPall, plus MP2's change on going to x2c-QZVPPall with added diffuse functions. Hf to Hg instead have cc-pwCVTZ-PP and cc-pwCVQZ-PP, with core potentials. The valence is correlated, with any shells just under it, and the rest is frozen. It isn't extrapolated to a complete basis.", "thermal_terms": "An ideal gas at 1 bar, of rigid rotors with PBE0-D3(BJ)'s unscaled harmonic vibrations. The entropy of modes under about 100 cm⁻¹ is damped by Grimme's formula. Only one conformer counts, so entropies and free energies of floppy molecules are rough. All the methods share these terms, and the spin–orbit shift.", "charges_and_bond_orders": "Intrinsic charges and spin populations come from the DFT code's own form of intrinsic atomic orbitals, and bond orders are Wiberg–Mayer indices in similar orbitals.", "spin_orbit_coupling": "Only degenerate radicals' first-order lowering is counted, from their PBE0 orbitals, or for a free atom from the DFT code's built-in PBE atom."}, "check_against_measurements": "On 30 measured exchange enthalpies (nearly all the mean, per ligand, of replacing all of a centre's halides, methyls or hydrides with HF or water), ωB97M-V is off by a mean of 5 kJ/mol (11%), and passes the marks that were set beforehand. Its changes between like molecules are 19% off, and 58 of the 58 clear ones have the right sign. The other methods' mean errors are PBE0-D3(BJ) 15% on 32, r²SCAN-D4 10% on 32, ωB97M(2) 9.7%, CCSD(T) 7.6%. Cases that the two ωB97M functionals were probably fitted to don't count for those.", "check_of_the_search": "Of 139 random reactions that were searched again, with 2.5 times the effort and other random starts, 0 of 263 species and 2 of 32 saddles came out over 4 kJ/mol lower. The largest fall in a barrier was 41 kJ/mol (13%). The reaction enthalpies moved by a mean of 0.1 kJ/mol (0.04%). That leaves out 1 whose repeat hadn't ended.", "products_less_reactants": {"enthalpy_at_298_K_kJ_per_mol": {"ωB97M-V": -67.2, "PBE0-D3(BJ)": -62.9, "r²SCAN-D4": -67.8, "ωB97M(2)": -67.7, "CCSD(T)": -67.9}, "agreement": "The 5 values agree on its sign. They span 5 kJ/mol, or 7% of ωB97M-V's.", "its_parts_kJ_per_mol": {"ωB97M-V electronic energy": -66.5, "spin–orbit shift": 0.0, "PBE0-D3(BJ) zero-point energy": -0.6, "heating to 298 K": -0.1}, "PBE0-D3(BJ)_entropy_at_298_K_J_per_mol_K": -2, "ωB97M-V_Gibbs_energy_at_1_bar_kJ_per_mol": {"298 K": -66, "500 K": -66, "700 K": -66}, "D3(BJ)_dispersion's_part_of_PBE0's_value_kJ_per_mol": 1.4}, "barrier": {"path": "One step, in the reactant's spin, in which one molecule of the co-reactant binds to the centre, and passes a hydrogen to the leaving ligand's donor atom. No other mechanism was searched, and one may be faster. Any complex of the two reactants isn't calculated here. Where a Lewis acid meets a base such as NH3 or H2O, the barrier from their complex can be higher by 100 kJ/mol or more.", "search": "It's the lowest found in 24 tries with the learned potential OrbMol-v2, refined in PBE0-D3(BJ). Only the potential's own saddle, which lies close by, was followed downhill to both sides.", "check_against_measurements": "This kind of step is unchecked, as the check had no such case. A check on 9 measured activation energies (of β-hydride elimination from alkyls of B, Al and Ga, and of the decay of SiH4, Si2H6 and GeH4) missed its marks, as only 5 gave a saddle in PBE0. With ωB97M-V added for such saddles, 9 of the same cases give one, and ωB97M-V is off by a mean of 10 kJ/mol (6.3%), and most on Si2H6, whose saddle lies under its products. Its changes between like molecules are 83% off, and too few are clear for a verdict.", "from_the_separate_reactants_to_the_saddle_without_tunnelling": {"enthalpy_at_298_K_kJ_per_mol": {"ωB97M-V": 195.7, "PBE0-D3(BJ)": 185.5, "r²SCAN-D4": 184.6, "ωB97M(2)": 202.4, "CCSD(T)": 202.5}, "agreement": "The 5 values agree on its sign. They span 18 kJ/mol, or 9% of ωB97M-V's.", "its_parts_kJ_per_mol": {"ωB97M-V electronic energy": 203.3, "spin–orbit shift": 0.0, "PBE0-D3(BJ) zero-point energy": -3.2, "heating to 298 K": -4.4}, "PBE0-D3(BJ)_entropy_at_298_K_J_per_mol_K": -154, "ωB97M-V_Gibbs_energy_at_1_bar_kJ_per_mol": {"298 K": 242, "500 K": 274, "700 K": 305}, "D3(BJ)_dispersion's_part_of_PBE0's_value_kJ_per_mol": -11.9}, "saddle_in_PBE0-D3(BJ)": {"imaginary_wavenumber_cm⁻¹": 1081, "breaking": [{"bond": "N–H", "length_Å": 1.154, "order": 0.56}, {"bond": "Si–C", "length_Å": 2.421, "order": 0.3}], "forming": [{"bond": "C–H", "length_Å": 1.57, "order": 0.26}, {"bond": "Si–N", "length_Å": 1.866, "order": 0.59}], "moving_hydrogen's_intrinsic_charge_e": 0.31, "centre's_intrinsic_charge_e": 1.42, "atoms_Å": "Si 0.000 0.000 0.000; C 0.715 -0.007 -1.728; H 1.310 -0.904 -1.911; H 1.325 0.874 -1.921; H -0.099 0.003 -2.457; C 0.900 0.693 1.486; H 1.675 1.398 1.185; H 1.352 -0.095 2.092; H 0.202 1.248 2.116; C -0.568 2.302 -0.490; H -1.047 3.011 0.201; H -0.931 2.536 -1.498; H 0.493 2.559 -0.476; C 1.098 -2.456 0.442; O -0.049 -1.666 0.360; H 1.553 -2.628 -0.542; H 0.831 -3.430 0.859; H 1.868 -2.015 1.090; N -1.859 0.085 0.135; H -1.598 1.185 -0.095; H -2.354 -0.422 -0.588; H -2.233 -0.173 1.040"}}, "rates": {"method": "Transition-state theory for this one path, with no tunnelling or recrossing, for a free precursor molecule in 100 Pa of the co-reactant. It's capped where the step or its reverse would outrun the collisions of hard spheres 5 Å across. Where the two bind by over about 90 kJ/mol, most of the precursor can be held as their complex, and reacts more slowly than this. It's the forward rate alone, in the high-pressure limit, so a small molecule at a reactor's pressure can be far slower, and a surface far faster. The rates aren't checked against measurements, and an error of 10 kJ/mol changes one 8-fold at 300 °C. The methods share their entropies, whose error can be tenfold too, and isn't in the spread.", "200 °C": {"log10_of_the_rate_per_s": {"ωB97M-V": -19.8, "PBE0-D3(BJ)": -18.6, "r²SCAN-D4": -18.5, "ωB97M(2)": -20.5, "CCSD(T)": -20.5}, "spread_across_methods_in_powers_of_ten": 2.0, "in_ωB97M-V": {"set_by": "the saddle", "ΔH_kJ_per_mol": 196, "log10_of_the_prefactor_of_exp(−ΔH/RT)_per_s": 1.9}}, "300 °C": {"log10_of_the_rate_per_s": {"ωB97M-V": -15.9, "PBE0-D3(BJ)": -15.0, "r²SCAN-D4": -14.9, "ωB97M(2)": -16.5, "CCSD(T)": -16.6}, "spread_across_methods_in_powers_of_ten": 1.6, "in_ωB97M-V": {"set_by": "the saddle", "ΔH_kJ_per_mol": 197, "log10_of_the_prefactor_of_exp(−ΔH/RT)_per_s": 2.0}}, "400 °C": {"log10_of_the_rate_per_s": {"ωB97M-V": -13.2, "PBE0-D3(BJ)": -12.4, "r²SCAN-D4": -12.4, "ωB97M(2)": -13.7, "CCSD(T)": -13.8}, "spread_across_methods_in_powers_of_ten": 1.4, "in_ωB97M-V": {"set_by": "the saddle", "ΔH_kJ_per_mol": 198, "log10_of_the_prefactor_of_exp(−ΔH/RT)_per_s": 2.1}}}, "species": [{"species": "SiMe3(OMe)", "name": "methoxytrimethylsilane", "formula": "C4H12OSi", "spin": "singlet", "starts_relaxed": {"by the learned potential": 24, "by DFT, until clearly higher": 1}, "in_PBE0-D3(BJ)": {"bonds_to_the_centre": [{"ligand": "Me", "count": 2, "distances_Å": {"Si–C": 1.871}, "bond_order": 0.85, "relaxed_force_constant_N_per_m": 284, "ligand's_intrinsic_charge_e": -0.32}, {"ligand": "Me", "count": 1, "distances_Å": {"Si–C": 1.861}, "bond_order": 0.89, "relaxed_force_constant_N_per_m": 298, "ligand's_intrinsic_charge_e": -0.3}, {"ligand": "OMe", "count": 1, "distances_Å": {"Si–O": 1.656}, "bond_order": 0.77, "relaxed_force_constant_N_per_m": 433, "ligand's_intrinsic_charge_e": -0.47}], "angles_degrees": {"C–Si–C": [109, 111], "C–Si–O": [105, 110]}, "centre's_charge_e": {"intrinsic": 1.39, "Bader": 2.96}, "dipole_moment_D": 1.01, "highest_filled_level_eV": -7.61, "orbital_gap_eV": 7.37, "zero_point_energy_kJ_per_mol": 401.6, "entropy_at_298_K_J_per_mol_K": 405, "strongest_harmonic_infrared_bands_[cm⁻¹,km/mol]": [[860, 217], [887, 164], [1150, 191], [1214, 81], [1273, 102]], "atoms_Å": "Si 0.000 0.000 0.000; C 1.612 0.028 -0.948; H 2.396 -0.507 -0.406; H 1.951 1.056 -1.100; H 1.510 -0.431 -1.934; C 0.201 0.757 1.688; H 0.955 0.220 2.266; H -0.738 0.722 2.243; H 0.512 1.802 1.614; C -1.314 0.892 -0.988; H -2.275 0.872 -0.471; H -1.452 0.443 -1.975; H -1.037 1.938 -1.142; C -0.726 -2.484 -0.745; O -0.466 -1.564 0.281; H -1.550 -2.156 -1.389; H -1.007 -3.437 -0.294; H 0.155 -2.653 -1.375"}}, {"species": "NH3", "name": "ammonia", "formula": "H3N", "smiles": "N", "spin": "singlet"}, {"species": "SiMe2(NH2)(OMe)", "name": "amino(methoxy)dimethylsilane", "formula": "C3H11NOSi", "spin": "singlet", "starts_relaxed": {"by the learned potential": 32, "by DFT, until clearly higher": 2}, "in_PBE0-D3(BJ)": {"bonds_to_the_centre": [{"ligand": "Me", "count": 2, "distances_Å": {"Si–C": 1.856}, "bond_order": 0.87, "relaxed_force_constant_N_per_m": 304, "ligand's_intrinsic_charge_e": -0.3}, {"ligand": "NH2", "count": 1, "distances_Å": {"Si–N": 1.717}, "bond_order": 0.89, "relaxed_force_constant_N_per_m": 394, "ligand's_intrinsic_charge_e": -0.37}, {"ligand": "OMe", "count": 1, "distances_Å": {"Si–O": 1.656}, "bond_order": 0.74, "relaxed_force_constant_N_per_m": 426, "ligand's_intrinsic_charge_e": -0.48}], "angles_degrees": {"C–Si–C": [114], "C–Si–N": [106, 110], "C–Si–O": [104, 110], "N–Si–O": [114]}, "centre's_charge_e": {"intrinsic": 1.47, "Bader": 3.05}, "dipole_moment_D": 1.41, "highest_filled_level_eV": -7.28, "orbital_gap_eV": 6.98, "zero_point_energy_kJ_per_mol": 374.2, "entropy_at_298_K_J_per_mol_K": 408, "strongest_harmonic_infrared_bands_[cm⁻¹,km/mol]": [[859, 129], [879, 139], [904, 193], [1146, 195], [1278, 91]], "atoms_Å": "Si 0.000 0.000 0.000; C 0.627 -0.548 1.658; H 0.024 -1.367 2.053; H 1.665 -0.880 1.590; H 0.591 0.276 2.375; C -0.095 -1.371 -1.262; H -0.747 -2.176 -0.917; H 0.895 -1.791 -1.448; H -0.486 -1.012 -2.217; N -1.592 0.625 0.151; H -1.831 1.341 0.816; H -2.251 0.593 -0.607; C 0.986 1.856 -1.675; O 1.112 1.129 -0.482; H 1.119 1.217 -2.556; H 1.758 2.627 -1.697; H 0.009 2.348 -1.750"}}, {"species": "CH4", "name": "methane", "formula": "CH4", "smiles": "C", "spin": "singlet"}], "run_times": ["search over shapes, conformers and spins, with the learned potential OrbMol-v2, 4 runs (4 to 18 atoms): 11 to 49 s each on 4 vCPUs (AMD EPYC).", "PBE0-D3(BJ) relaxations and vibrations, in the DFT code, 2 runs (17 to 18 atoms): 28 to 35 s each on 8 vCPUs (AMD EPYC).", "single points in four functionals, with PBE0's charges and bond orders, in the DFT code, 3 runs (17 to 22 atoms): 45 to 74 s each on 8 vCPUs (AMD EPYC).", "PBE0-D3(BJ) relaxations and vibrations, in the DFT code, 2 runs (4 to 5 atoms): 7 s each on 4 vCPUs (AMD EPYC).", "single points in four functionals, with PBE0's charges and bond orders, in the DFT code, 2 runs (4 to 5 atoms): 14 to 15 s each on 4 vCPUs (AMD EPYC).", "CCSD(T) in a triple-zeta basis, and MP2 in a quadruple-zeta one, in the DFT code, 3 runs (17 to 22 atoms): 53 to 248 s each on 16 vCPUs (AMD EPYC).", "CCSD(T) in a triple-zeta basis, and MP2 in a quadruple-zeta one, in the DFT code, 2 runs (4 to 5 atoms): 3 to 5 s each on 4 vCPUs (AMD EPYC).", "search for the saddle point, with the learned potential OrbMol-v2 (22 atoms): 323 s on 4 vCPUs (AMD EPYC).", "PBE0-D3(BJ) saddle search and vibrations, in the DFT code (22 atoms): 62 s on 8 vCPUs (AMD EPYC)."]}